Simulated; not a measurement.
{"formula": "C10H8N2Se", "space_group": "P-1", "property": "effective masses", "method": {"name": "r²SCAN+rVV10 without spin–orbit coupling or phonons, as the bare bands' conductivity masses, averaged over each edge's carriers at 300 K", "program": "The DFT code and BoltzTraP2 26.3.1"}, "notes": ["A carrier's mass is the harmonic mean over directions.", "The distance to the next band is the least at one k-point, among the states within 0.1 eV of the edge.", "Coordinates of k are in the reciprocal axes of the conventional cell.", "The remaining notes are on the crystal's structure and ground state.", "In a crystal of molecules, the gap in r²SCAN+rVV10 was typically 35 to 45% narrower than by G₀W₀ in our tests."], "caution": "Some of these results are doubtful; see the notes after them.", "structure": {"cell": {"a": 5.673, "b": 8.11, "c": 10.404, "alpha": 105.91, "beta": 105.82, "gamma": 98.24}, "sites": [["C", "2i", 0.0094, 0.4107, 0.2378], ["C", "2i", 0.052, 0.7486, 0.5705], ["C", "2i", 0.1174, 0.9143, 0.2034], ["C", "2i", 0.1862, 0.8568, 0.0835], ["C", "2i", 0.2061, 0.42, 0.3556], ["C", "2i", 0.2292, 0.6868, 0.7834], ["C", "2i", 0.2616, 0.7666, 0.6851], ["C", "2i", 0.3912, 0.7793, 0.093], ["C", "2i", 0.4349, 0.8281, 0.3367], ["C", "2i", 0.4815, 0.2355, 0.7771], ["H", "2i", 0.0417, 0.0242, 0.8014], ["H", "2i", 0.0433, 0.4779, 0.1654], ["H", "2i", 0.0721, 0.8126, 0.4935], ["H", "2i", 0.0814, 0.8729, 0.9858], ["H", "2i", 0.3207, 0.2947, 0.7627], ["H", "2i", 0.395, 0.4955, 0.3762], ["H", "2i", 0.4442, 0.8423, 0.6969], ["H", "2i", 0.4664, 0.1817, 0.5614], ["N", "2i", 0.1786, 0.342, 0.4502], ["N", "2i", 0.237, 0.9014, 0.3287], ["Se", "2i", 0.4834, 0.2951, 0.0606]], "relaxed_in": "r²SCAN+rVV10", "starting_structure": "a measured one from the Crystallography Open Database"}, "values": {"electron_mass_mₑ": 2.6, "electron_masses_by_direction_mₑ": {"at 2° from the normal to the ab plane": 1.5, "at 16° from a": 2.6, "at 14° from [110]": 7.6}, "electron_density_of_states_mass_mₑ": 2.8, "effective_density_of_conduction_states_at_300_K_per_cm3": 1.2e+20, "conduction_bottom_at": "zone-boundary point k = (0, 0.5, 0)", "distance_to_the_next_conduction_band_eV": 0.11, "hole_mass_mₑ": 4.4, "hole_masses_by_direction_mₑ": {"at 17° from b": 2.2, "at 25° from a": 5.2, "at 4° from the normal to the ab plane": 27}, "hole_density_of_states_mass_mₑ": 5.5, "effective_density_of_valence_states_at_300_K_per_cm3": 3.2e+20, "valence_top_at": "zone-boundary point k = (−0.5, 0.5, 0.5)", "distance_to_the_next_valence_band_eV": 0.23}, "ground_state": {"method": "r²SCAN+rVV10", "program": "dft", "energy_above_hull_meV_per_atom": 255, "magnetic_order": "none"}, "notes_on_the_results": {"on_the_method": {"known_error": "We have no test on crystals of molecules or on bands as narrow as its holes', whose masses depend strongly on the functional, and whose real carriers often hop as small polarons."}}, "run_times": {"this_property": ["r²SCAN+rVV10 single point with band energies, 6 runs (42 atoms, 24 k-points): from 6 s (bands at 1 k-point) to 29 s (bands at 71 k-points) on 16 vCPUs, summing to 2.0 min.", "BoltzTraP2, band interpolation and Boltzmann transport (42 atoms, 6 bands, 415 irreducible k-points): 5 s on 4 vCPUs (AMD EPYC).", "Together these used 33 vCPU-minutes."]}}